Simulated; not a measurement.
{"formula": "Rb3TlTe4", "space_group": "Immm", "property": "refractive index and optical absorption", "method": {"name": "r²SCAN with spin–orbit coupling, by independent particles, with the shift that would give HSE06's gap without the coupling, and without excitons, local fields or phonons", "program": "dft", "known_error": "In our tests it missed 15 measured gaps of compounds of Tl, Pb or Bi by 0.4 eV on average, mostly too low, and eight refractive indices were 4% too high."}, "notes": ["Each transition is smeared by 0.1 eV, which limits how well an onset is placed.", "The remaining notes are on the crystal's structure and ground state.", "The ground state's two gaps alone don't show whether spin–orbit coupling has inverted the bands.", "With spin–orbit coupling a gap in r²SCAN+rVV10 is usually too narrow, unless the bands are inverted, so it needn't be nearer the real one than the gap without."], "caution": "Some of these results are doubtful; see the notes after them.", "values": {"refractive_index_at_long_wavelengths": 2.66, "electronic_permittivity": 7.43, "refractive_index_at_589_nm": 2.7, "refractive_index_at_589_nm_by_polarisation": {"along a": 1.93, "along b": 3.93, "along c": 2.24}, "birefringence_at_long_wavelengths": 1.441, "birefringence_at_589_nm": 1.997, "abbe_number": null, "onset_of_direct_absorption_at_1_per_μm_eV": 0.68, "onset_above_band_gap_eV": 0.24, "onset_of_direct_absorption_at_10_per_μm_eV": 1.89, "direct_absorption_at_589_nm_per_μm": 23, "efficiency_of_an_ideal_solar_cell_0.5_μm_thick_by_direct_absorption_percent": 9.9}, "structure": {"cell": {"a": 5.273, "b": 6.995, "c": 19.716}, "sites": [["Rb", "2a", 0, 0, 0], ["Rb", "4j", 0.5, 0, 0.2986], ["Tl", "2c", 0.5, 0.5, 0], ["Te", "8l", 0, 0.3004, 0.3758]], "relaxed_in": "r²SCAN+rVV10", "starting_structure": "a calculated one from the Alexandria database"}, "ground_state": {"method": "r²SCAN+rVV10", "program": "dft", "energy_above_hull_meV_per_atom": 93, "magnetic_order": "none"}, "notes_on_the_results": {"notes": ["Every transition is moved up by 0.34 eV, which without the coupling would make the least direct gap 0.79 eV, as in HSE06. The coupling narrows r²SCAN's least direct gap by 0.15 eV, to 0.29 eV, which the shift makes 0.64 eV. It narrows r²SCAN's band gap by 0.15 eV, and the same change turns the 0.58 eV in HSE06 into 0.43 eV.", "The absorption at 589 nm is rough: near that height above the edge, a sum on this k-mesh without the coupling is up to 20% off the converged absorption. The absorption that is given below without the coupling is the converged one.", "Some polarisation reaches 1 per μm at 0.64 eV, and at 2.97 eV all of them do, a spread of 2.33 eV. By axis, it is first reached at 2.97 eV along a, 0.74 eV along b and 0.64 eV along c.", "Up to 8 eV, the mean ε₂, smoothed by 0.1 eV, has peaks of 3.3 at 0.9 eV, 7.1 at 2.1 eV, 4.4 at 3.4 eV and 6.2 at 5.0 eV.", "Light of 589 nm lies above the direct gap, so the index there is the real part of a complex one, which we haven't tested and which can change fast with the wavelength. The mean index doesn't rise from 656 nm to 486, where it is 2.97 and 2.30, so it has no Abbe number.", "The mean indices, the absorption, its onsets and the efficiency are from n and k averaged over the three principal polarisations, whose permittivities are the eigenvalues of the complex tensor. The electronic permittivity is the mean of those eigenvalues in the static limit, and so needn't be the mean index squared. At 589 nm the three polarisations have indices of 1.93, 2.24 and 3.93, and coefficients 4πk/λ of 0.56, 6.2 and 63 per μm. Where the polarisations differ much, a real film or powder can be far from their mean, depending on its grains' size and orientation.", "Sunlight (AM1.5G) offers 66.8 mA/cm² above the band gap of 0.43 eV, of which a film 500 nm thick on a mirror, with no reflection at its front, absorbs 59.8 by direct transitions. With only the radiative loss of a perfect absorber with that gap, a film's efficiency would be 9.9%. That is as uncertain as the absorption near the edge.", "Without the coupling, by the same functional and shift, absorption would reach 1 per μm at 0.80 eV, which is 0.22 eV above its band gap of 0.58 eV; the spread between polarisations would be 2.31 eV; at 589 nm the absorption would be 17 per μm and the index 3.14; a film's efficiency would be 14.5%.", "Local fields, which are strong in a molecule or a molecular ion, would lower the index most along its bonds, and can halve the birefringence. The shift exceeds the unshifted direct gap with the coupling, so the strength of the absorption near the edge is uncertain.", "The remaining notes are on the crystal's structure and ground state.", "In r²SCAN+rVV10, a gap as narrow as this crystal's is often half the real one, or less."]}, "run_times": {"this_property": ["r²SCAN single point, 2 runs (8 atoms): 11 s (36 k-points) and 26 s (144 k-points) on 4 vCPUs (Intel Xeon).", "r²SCAN single point with band energies (8 atoms, 72 k-points, bands at 79 k-points): 12 s on 16 vCPUs (Intel Xeon).", "r²SCAN single point with band energies (8 atoms, 72 k-points, bands at 16 k-points): 21 s on 4 vCPUs (Intel Xeon).", "HSE06 single point with band energies, 2 runs (8 atoms, 48 k-points): 18 s (bands at 5 k-points) and 30 s (bands at 4 k-points) on 16 vCPUs (Intel Xeon).", "r²SCAN+SOC single point with band energies (8 atoms, 48 k-points, with a search for the band edges over many further k-points): 7.8 min on 16 vCPUs (Intel Xeon).", "r²SCAN+SOC ground state and band symmetries (8 atoms, 6×6×6 k-mesh): 2.3 min on 16 vCPUs (Intel Xeon).", "r²SCAN+SOC single point with independent-particle optics (8 atoms, 72 k-points, 1,944-point k-mesh for the optics, 224 bands): 9.4 min on 16 vCPUs (Intel Xeon).", "r²SCAN single point with independent-particle optics (8 atoms, 72 k-points, 1,944-point k-mesh for the optics, 112 bands): 84 s on 16 vCPUs (Intel Xeon).", "r²SCAN single point with independent-particle optics (8 atoms, 96 k-points, 48-point k-mesh for the optics, 112 bands, k·p interpolation between the k-points): 1.8 min on 4 vCPUs (Intel Xeon).", "Together these used 6.0 vCPU-hours."]}}